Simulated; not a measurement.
{"formula": "K2NpGeS4", "space_group": "P2/m", "property": "effective masses", "method": {"name": "r²SCAN+rVV10 without spin–orbit coupling or phonons, as the bare bands' conductivity masses, averaged over each edge's carriers at 300 K", "program": "The DFT code and BoltzTraP2 26.3.1", "known_error": "We have no test on magnets or on bands as narrow as its electrons', whose masses depend strongly on the functional, and whose real carriers often hop as small polarons."}, "notes": ["A carrier's mass is the harmonic mean over directions.", "The distance to the next band is the least at one k-point, among the states within 0.1 eV of the edge.", "The moments are held in their order, which a real crystal may have lost at 300 K. Another order, even of nearly the same energy, can halve or double a heavy mass.", "Values are capped at 50 mₑ. A heavier mass is only rough, and the interpolation's noise can make it far too light.", "In reality an actinide's 5f bands are much changed by spin–orbit coupling and by correlation, which are left out, so the figures for any edge that is made of them are only a rough guide.", "The remaining notes are on the crystal's structure and ground state.", "A partly filled 5f shell has several states in r²SCAN, and a calculation can end in one that is up to 0.1 eV per atom above the lowest, with another gap and another ranking of the magnetic orders.", "The ground state's moments on neptunium are the spins alone, without the orbital moments that spin–orbit coupling brings. The real moments on neptunium, and their order, may be quite different, or they may vanish.", "r²SCAN puts the filled 5f levels of neptunium too high and the empty ones too low, so the real gap may be much wider than r²SCAN's.", "r²SCAN+rVV10 can choose the wrong magnetic order, or give one to a crystal that really has none."], "caution": "Some of these results are doubtful; see the notes after them.", "values": {"electron_mass_mₑ": 8.6, "electron_masses_by_direction_mₑ": {"along b": 3.0, "at 3° from [10−1]": "over 50", "along [101]": "over 50"}, "electron_density_of_states_mass_mₑ": 15, "effective_density_of_conduction_states_at_300_K_per_cm3": 1.4e+21, "distance_to_the_next_conduction_band_of_its_spin_eV": 0.0, "hole_mass_mₑ": 1.0, "hole_masses_by_direction_mₑ": {"along a": 0.4, "along b": 3.2, "normal to the ab plane": 21}, "hole_density_of_states_mass_mₑ": 2.3, "effective_density_of_valence_states_at_300_K_per_cm3": 8.9e+19, "distance_to_the_next_valence_band_of_its_spin_eV": 0.28}, "structure": {"cell": {"a": 6.985, "b": 4.039, "c": 7.499, "beta": 107.51}, "sites": [["K", "1a", 0, 0, 0], ["K", "1e", 0.5, 0.5, 0], ["Np", "1f", 0, 0.5, 0.5], ["Ge", "1g", 0.5, 0, 0.5], ["S", "2m", 0.2316, 0, 0.7012], ["S", "2n", 0.2585, 0.5, 0.3025]], "relaxed_in": "r²SCAN+rVV10", "starting_structure": "a calculated one from the Alexandria database"}, "ground_state": {"method": "r²SCAN+rVV10", "program": "dft", "energy_above_hull_meV_per_atom": 84, "magnetic_order": "antiferromagnetic"}, "notes_on_the_results": {"notes": ["Electrons: 3.05 mₑ along b, 70 at 3° from [10−1] and 120 along [101], with a harmonic mean of 8.57. Their density-of-states mass, with all bands and valleys, is 14.7 mₑ. At the edge's own wavevector, the next band of its spin lies 0.19 eV higher. Among the states within 0.1 eV of the edge, that vertical distance falls to zero.", "The gap of these bands, 0.95 eV, is well under HSE06's, 1.68, so their edges may be other states than the real ones, or have other shapes.", "The magnetic cell is twice as large as the crystal's primitive cell. That folds the bands, so the next band can be the same one, brought from another wavevector."]}, "run_times": {"this_property": ["r²SCAN+rVV10 single point with band energies, 6 runs (16 atoms, 100 k-points, spin-polarised): from 27 s (bands at 46 k-points) to 2.9 min (bands at 320 k-points) on 16 vCPUs, summing to 9.3 min.", "BoltzTraP2, band interpolation and Boltzmann transport (16 atoms, 12 bands, 563 irreducible k-points): 7 s on 4 vCPUs (AMD EPYC).", "Together these used 2.5 vCPU-hours."]}}